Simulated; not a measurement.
{"formula": "RbZn(HSeO3)2Cl", "space_group": "P2/c", "property": "effective masses", "method": {"name": "r²SCAN without spin–orbit coupling or phonons, as the bare bands' conductivity masses, averaged over each edge's carriers at 300 K", "program": "The DFT code and BoltzTraP2 26.3.1", "known_error": "We have no test on bands as narrow as its holes', whose masses depend strongly on the functional, and whose real carriers often hop as small polarons, while in our tests the electrons' masses of 12 semiconductors were 8% off HSE06's."}, "notes": ["A carrier's mass is the harmonic mean over directions.", "The distance to the next band is the least at one k-point, among the states within 0.1 eV of the edge.", "Coordinates of k are in the reciprocal axes of the conventional cell.", "The remaining notes are on the crystal's structure and ground state.", "The gap in r²SCAN is typically 20 to 30% too narrow, by our tests."], "structure": {"cell": {"a": 6.426, "b": 6.157, "c": 10.733, "beta": 103.28}, "sites": [["Rb", "2e", 0, 0.1628, 0.25], ["Zn", "2f", 0.5, 0.5605, 0.25], ["H", "4g", 0.0687, 0.341, 0.589], ["Se", "4g", 0.2954, 0.311, 0.9886], ["Cl", "2f", 0.5, 0.9338, 0.25], ["O", "4g", 0.0326, 0.2155, 0.926], ["O", "4g", 0.2463, 0.4523, 0.1157], ["O", "4g", 0.3135, 0.491, 0.3835]], "relaxed_in": "r²SCAN", "starting_structure": "a measured one from the Crystallography Open Database"}, "values": {"electron_mass_mₑ": 1.5, "electron_masses_by_direction_mₑ": {"at 4° from the normal to the bc plane": 1.1, "along b": 1.6, "at 4° from c": 1.9}, "electron_density_of_states_mass_mₑ": 1.4, "effective_density_of_conduction_states_at_300_K_per_cm3": 4.1e+19, "conduction_bottom_at": "Γ", "distance_to_the_next_conduction_band_eV": 0.12, "hole_mass_mₑ": 6.3, "hole_masses_by_direction_mₑ": {"at 6° from a": 3.1, "along b": 11, "at 6° from the normal to the ab plane": 15}, "hole_density_of_states_mass_mₑ": 5.8, "effective_density_of_valence_states_at_300_K_per_cm3": 3.5e+20, "valence_top_at": "zone-boundary point k = (0, 0.5, 0)", "distance_to_the_next_valence_band_eV": 0.0}, "ground_state": {"method": "r²SCAN", "program": "dft", "energy_above_hull_meV_per_atom": 0, "magnetic_order": "none"}, "run_times": {"this_property": ["r²SCAN single point with band energies, 6 runs (26 atoms, 24 k-points): from 10 s (bands at 12 k-points) to 45 s (bands at 320 k-points) on 16 vCPUs (AMD EPYC), summing to 2.9 min.", "BoltzTraP2, band interpolation and Boltzmann transport (26 atoms, 9 bands, 487 irreducible k-points): 13 s on 4 vCPUs (AMD EPYC).", "Together these used 47 vCPU-minutes."]}}